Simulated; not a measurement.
{"formula": "Cr3Ir", "space_group": "Pm-3n", "property": "altermagnetism and spin splitting", "method": {"name": "r²SCAN", "program": "dft", "known_error": "Its classing of a given order agreed with a second analysis for all 137 antiferromagnets in our tests, so it is as sure as the calculated order and structure."}, "notes": ["The values leave out spin–orbit coupling.", "The remaining notes are on the crystal's structure and ground state.", "A real form can lie above another if it is made at high pressure or temperature. DFT can also misrank two forms, as r²SCAN puts rutile above anatase, and hcp Co above bcc.", "r²SCAN puts the magnetic metals Cr, Fe and Co too low in energy beside many of their compounds, so one that has been made can seem unstable, most of all where that element is among its competing phases.", "r²SCAN can give a metal moments that are too large, or that the real one lacks, and can choose the wrong order."], "caution": "The crystal's structure or ground state is in some doubt; see the notes after the results.", "values": {"is_altermagnet": false, "largest_spin_moment_within_a_sphere_μB": 2.04}, "structure": {"cell": {"a": 4.716}, "sites": [["Cr", "6c", 0.25, 0, 0.5], ["Ir", "2a", 0, 0, 0]], "relaxed_in": "r²SCAN", "starting_structure": "a measured one from the Crystallography Open Database"}, "ground_state": {"method": "r²SCAN", "program": "dft", "energy_above_hull_meV_per_atom": 89, "magnetic_order": "antiferromagnetic"}, "notes_on_the_results": {"notes": ["In the calculated order, spins are opposed in all of the Cr–Cr pairs at 2.36 Å and in half at 2.89 Å. The real crystal's pattern can be another.", "It isn't an altermagnet, since an inversion takes one spin's atoms to the other's, which makes the two spins' bands the same at every k-point. None of the orders that were searched is one.", "The remaining notes are on the crystal's structure and ground state.", "Another structure of this formula, one built by analogy with a form of Mn₃Ir, in space group Cmcm, lies 7 meV per atom below the crystal.", "In its magnetic order, a distortion strains the crystal by up to 1.2%, which is averaged out in the structure that is given."]}}